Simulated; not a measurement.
{"material": "amorphous B₀.₆Ta₀.₄O₁.₉ on 4H-SiC", "family": "amorphous insulators on GaN and silicon carbide", "design": {"channel": "4H-SiC", "host": "B", "guest": "Ta", "share": 0.4, "nitrogen": 0}, "what": "one cell of amorphous B₀.₆Ta₀.₄O₁.₉", "formula": "Ta16B24O76", "method": "Quenched from the melt with the learned potential PET-MAD, which also gave the vibrations, and relaxed with its cell in r²SCAN (our DFT code). The gap with vibrations is from one snapshot, so its difference from the gap at rest is noisy. A gap is at Γ. It passes over one filled level for every 20 anions, and up to as many empty ones that are spread over fewer than ten atoms. The optical permittivity is from r²SCAN in VASP.", "check_against_measurements": {"summary": "Barriers for holes were compared with 18 photoemission values from three groups, mostly of simple oxides on GaN. A change of insulator within one group's values was 0.63 eV off, against 1.03 eV for predicting no change, but among the metal oxides alone it was hardly better than predicting no change. Barriers for electrons failed the same check (1.6 eV off, no better than no change), and oxynitrides, the interface's own dipole and the other properties are unchecked.", "properties": {"barrier for holes": {"bar": "missed, with an error in a change of 0.63 eV, where 0.5 was allowed and predicting no change gives 1.03", "least_change_taken_as_resolved": "0.65 eV"}}, "failed": {"barrier for electrons": "an error in a change of 1.63 eV, against a bar of 0.50 and 1.60 for predicting no change"}}, "caveats": ["The hybrid's gaps of these glasses can miss those of real films by about 2 eV either way. Silica's is 9.9 eV against a measured 8.9 (Afanas'ev and Stesmans, 2000), and MgO's barriers on GaN are 2.3 eV for holes and 0.1 for electrons, against a measured 1.2 and 2.8 (Supardan and colleagues, 2019)."], "caution": "Some of these results are doubtful; see the notes after them.", "quench_ps": 13.8, "partly_crystallised": false, "density_g_cm3": 4.397, "optical_permittivity_zz": 2.995, "gap_ev": {"r2scan": 4.245, "hse06": 5.346, "dielectric_dependent_pbe0": 6.926, "dielectric_dependent_pbe0_with_vibrations": 6.663}, "cations": {"B": {"anions_around": 3.0, "median_bond_angstrom": 1.362}, "Ta": {"anions_around": 5.375, "median_bond_angstrom": 1.931}}, "largest_force_left_ev_angstrom": 0.04, "structure_from_learned_potential": {"lattice_angstrom": [[11.712, 0.0, 0.0], [0.0, 11.712, 0.0], [0.0, 0.0, 11.712]], "sites_fractional": [["O", 0.5181, 0.6495, 0.3879], ["O", 0.6728, 0.2076, 0.933], ["O", 0.4406, 0.0605, 0.4034], ["O", 0.3418, 0.2374, 0.2346], ["O", 0.4626, 0.1117, 0.9007], ["O", 0.5332, 0.9627, 0.5509], ["O", 0.1575, 0.9978, 0.0167], ["Ta", 0.86, 0.4131, 0.9649], ["O", 0.2032, 0.5015, 0.8674], ["O", 0.6951, 0.0446, 0.047], ["O", 0.5165, 0.7302, 0.8064], ["O", 0.0104, 0.3719, 0.4106], ["O", 0.1252, 0.487, 0.6064], ["O", 0.3912, 0.7284, 0.9623], ["B", 0.2087, 0.447, 0.5352], ["O", 0.3019, 0.5138, 0.5217], ["Ta", 0.5413, 0.4586, 0.9978], ["B", 0.1449, 0.7187, 0.9517], ["O", 0.3297, 0.5251, 0.3025], ["O", 0.5287, 0.8512, 0.0299], ["O", 0.073, 0.0989, 0.7102], ["Ta", 0.0033, 0.6033, 0.1799], ["Ta", 0.4842, 0.318, 0.2212], ["B", 0.3497, 0.988, 0.4022], ["Ta", 0.7489, 0.211, 0.4904], ["O", 0.7745, 0.5925, 0.4618], ["B", 0.6174, 0.7408, 0.7497], ["O", 0.8757, 0.2633, 0.0557], ["O", 0.3512, 0.8907, 0.3397], ["B", 0.8111, 0.8609, 0.6091], ["B", 0.9381, 0.8302, 0.7748], ["B", 0.2161, 0.9002, 0.0317], ["O", 0.949, 0.5739, 0.3253], ["O", 0.9492, 0.0008, 0.293], ["O", 0.6921, 0.2922, 0.6222], ["O", 0.7346, 0.9428, 0.5694], ["B", 0.8337, 0.0269, 0.3046], ["O", 0.9111, 0.5053, 0.1025], ["O", 0.7468, 0.8276, 0.0628], ["O", 0.6815, 0.7663, 0.4178], ["Ta", 0.9426, 0.1947, 0.7314], ["O", 0.9332, 0.8192, 0.8919], ["B", 0.5285, 0.0549, 0.4776], ["O", 0.8347, 0.7632, 0.5499], ["O", 0.9599, 0.7558, 0.1534], ["B", 0.762, 0.7068, 0.476], ["O", 0.0866, 0.1857, 0.4124], ["O", 0.7763, 0.3537, 0.4156], ["O", 0.1827, 0.7413, 0.8436], ["Ta", 0.6236, 0.9165, 0.1503], ["B", 0.299, 0.4381, 0.8919], ["B", 0.6256, 0.9063, 0.5924], ["B", 0.1449, 0.8032, 0.7544], ["O", 0.0868, 0.6202, 0.9828], ["O", 0.5489, 0.4061, 0.8428], ["O", 0.2774, 0.717, 0.2798], ["O", 0.6988, 0.5037, 0.7127], ["Ta", 0.4383, 0.5153, 0.4314], ["O", 0.2507, 0.1743, 0.0696], ["O", 0.5719, 0.8014, 0.257], ["B", 0.2143, 0.0993, 0.9878], ["Ta", 0.5552, 0.1476, 0.0314], ["O", 0.0342, 0.8003, 0.7173], ["O", 0.4776, 0.2931, 0.043], ["O", 0.8839, 0.0822, 0.8373], ["O", 0.0254, 0.4327, 0.9332], ["B", 0.2558, 0.8262, 0.3118], ["B", 0.4159, 0.8287, 0.0162], ["O", 0.7047, 0.4263, 0.0121], ["O", 0.0569, 0.9841, 0.5152], ["O", 0.8628, 0.2918, 0.8433], ["O", 0.6066, 0.14, 0.4763], ["O", 0.852, 0.8789, 0.716], ["Ta", 0.3658, 0.1912, 0.7942], ["O", 0.1585, 0.5698, 0.204], ["B", 0.0996, 0.2982, 0.4324], ["O", 0.2152, 0.8783, 0.6971], ["Ta", 0.8833, 0.4721, 0.4407], ["O", 0.3762, 0.4791, 0.9655], ["O", 0.831, 0.5388, 0.8605], ["Ta", 0.8961, 0.8583, 0.0429], ["O", 0.2539, 0.015, 0.4652], ["O", 0.3311, 0.9027, 0.049], ["O", 0.1983, 0.3436, 0.4785], ["O", 0.4764, 0.2579, 0.6954], ["O", 0.7486, 0.9664, 0.2546], ["Ta", 0.0949, 0.0265, 0.3595], ["O", 0.3019, 0.1121, 0.6654], ["O", 0.8684, 0.1667, 0.5951], ["B", 0.0283, 0.4293, 0.6347], ["O", 0.1501, 0.8736, 0.3165], ["Ta", 0.1784, 0.016, 0.6213], ["O", 0.5209, 0.4645, 0.1633], ["O", 0.717, 0.6902, 0.7842], ["O", 0.5121, 0.4829, 0.5767], ["O", 0.5629, 0.6161, 0.9677], ["O", 0.9078, 0.0133, 0.0515], ["B", 0.7483, 0.5761, 0.787], ["B", 0.5885, 0.7371, 0.352], ["Ta", 0.5822, 0.3889, 0.6868], ["B", 0.4931, 0.6908, 0.9138], ["O", 0.0298, 0.3287, 0.6903], ["B", 0.1046, 0.5133, 0.925], ["O", 0.8107, 0.1189, 0.373], ["O", 0.511, 0.0323, 0.1455], ["O", 0.603, 0.2219, 0.1968], ["O", 0.4948, 0.3774, 0.3757], ["O", 0.9258, 0.4748, 0.5957], ["O", 0.1541, 0.7991, 0.0348], ["Ta", 0.8167, 0.1419, 0.9732], ["B", 0.2564, 0.6037, 0.2623], ["O", 0.311, 0.3354, 0.836], ["O", 0.1993, 0.0895, 0.2466], ["B", 0.2628, 0.1653, 0.186], ["O", 0.6127, 0.8091, 0.6551], ["O", 0.2343, 0.1211, 0.8783]]}, "structure_after_r2scan": {"lattice_angstrom": [[12.043, -0.296, -0.148], [-0.296, 11.516, 0.366], [-0.148, 0.366, 11.922]], "sites_fractional": [["O", 0.5332, 0.6406, 0.4003], ["O", 0.6637, 0.2102, 0.9218], ["O", 0.4213, 0.0792, 0.4266], ["O", 0.3385, 0.2384, 0.2189], ["O", 0.4535, 0.1027, 0.9162], ["O", 0.5401, 0.9543, 0.5262], ["O", 0.1759, 0.962, 0.0398], ["Ta", 0.8564, 0.4189, 0.966], ["O", 0.1975, 0.4851, 0.8764], ["O", 0.6942, 0.0487, 0.0473], ["O", 0.5227, 0.7231, 0.7743], ["O", 0.0089, 0.3832, 0.4135], ["O", 0.1438, 0.4856, 0.605], ["O", 0.4122, 0.7504, 0.9271], ["B", 0.2176, 0.4387, 0.5383], ["O", 0.3201, 0.4914, 0.5284], ["Ta", 0.5451, 0.4645, 0.9774], ["B", 0.161, 0.7014, 0.9624], ["O", 0.3318, 0.5428, 0.3124], ["O", 0.5476, 0.8477, 0.0342], ["O", 0.0624, 0.1079, 0.7175], ["Ta", 0.012, 0.6075, 0.1693], ["Ta", 0.4809, 0.3208, 0.2046], ["B", 0.3306, 0.0043, 0.426], ["Ta", 0.7485, 0.2063, 0.4909], ["O", 0.7972, 0.6093, 0.4582], ["B", 0.6194, 0.7219, 0.7177], ["O", 0.8572, 0.2675, 0.0572], ["O", 0.3307, 0.9029, 0.3726], ["B", 0.8117, 0.8737, 0.6071], ["B", 0.9214, 0.8335, 0.7855], ["B", 0.246, 0.8733, 0.0433], ["O", 0.945, 0.5771, 0.3071], ["O", 0.9398, 0.0036, 0.2988], ["O", 0.6754, 0.2498, 0.623], ["O", 0.7374, 0.9572, 0.564], ["B", 0.8309, 0.035, 0.3125], ["O", 0.9108, 0.5161, 0.0907], ["O", 0.7581, 0.8306, 0.0928], ["O", 0.6913, 0.7725, 0.4157], ["Ta", 0.938, 0.2027, 0.7361], ["O", 0.9104, 0.8303, 0.9002], ["B", 0.5258, 0.0584, 0.4651], ["O", 0.8423, 0.7844, 0.5465], ["O", 0.9866, 0.7656, 0.1386], ["B", 0.7761, 0.7215, 0.4739], ["O", 0.0733, 0.196, 0.3993], ["O", 0.7783, 0.3612, 0.4309], ["O", 0.1743, 0.742, 0.8541], ["Ta", 0.6287, 0.9175, 0.1583], ["B", 0.2981, 0.4327, 0.8866], ["B", 0.632, 0.9047, 0.5708], ["B", 0.1251, 0.8047, 0.7695], ["O", 0.0981, 0.6005, 0.9933], ["O", 0.5563, 0.4233, 0.825], ["O", 0.255, 0.726, 0.3129], ["O", 0.7253, 0.4659, 0.6931], ["Ta", 0.4431, 0.5032, 0.4287], ["O", 0.2403, 0.1604, 0.0691], ["O", 0.5694, 0.7999, 0.2648], ["B", 0.2157, 0.0732, 0.9992], ["Ta", 0.5557, 0.1501, 0.0306], ["O", 0.0147, 0.7943, 0.7423], ["O", 0.4781, 0.295, 0.028], ["O", 0.8678, 0.0839, 0.8345], ["O", 0.0207, 0.4176, 0.944], ["B", 0.2372, 0.835, 0.3436], ["B", 0.4395, 0.8298, 0.0048], ["O", 0.7027, 0.4337, 0.0023], ["O", 0.0411, 0.9985, 0.5237], ["O", 0.8586, 0.2919, 0.8491], ["O", 0.6081, 0.1404, 0.4448], ["O", 0.8428, 0.8816, 0.7168], ["Ta", 0.3556, 0.1828, 0.8076], ["O", 0.1572, 0.5714, 0.221], ["B", 0.0913, 0.3057, 0.4302], ["O", 0.188, 0.8859, 0.7054], ["Ta", 0.8906, 0.484, 0.4384], ["O", 0.3833, 0.4835, 0.9412], ["O", 0.8364, 0.5351, 0.844], ["Ta", 0.8966, 0.8708, 0.0484], ["O", 0.2358, 0.0329, 0.4789], ["O", 0.3574, 0.8931, 0.0463], ["O", 0.1906, 0.3399, 0.4812], ["O", 0.4774, 0.2425, 0.721], ["O", 0.7422, 0.9798, 0.2638], ["Ta", 0.0828, 0.0337, 0.3677], ["O", 0.2867, 0.1231, 0.6759], ["O", 0.8718, 0.1827, 0.5982], ["B", 0.0393, 0.443, 0.6322], ["O", 0.1345, 0.8782, 0.3452], ["Ta", 0.16, 0.0292, 0.6301], ["O", 0.5165, 0.47, 0.1411], ["O", 0.7077, 0.6579, 0.7489], ["O", 0.5262, 0.4507, 0.5655], ["O", 0.5662, 0.627, 0.9501], ["O", 0.909, 0.029, 0.0475], ["B", 0.756, 0.552, 0.7616], ["B", 0.5965, 0.7355, 0.3596], ["Ta", 0.5907, 0.3647, 0.6842], ["B", 0.5012, 0.6982, 0.885], ["O", 0.0217, 0.3464, 0.7002], ["B", 0.1049, 0.495, 0.9351], ["O", 0.8178, 0.1252, 0.3803], ["O", 0.5184, 0.0276, 0.149], ["O", 0.5969, 0.2292, 0.1868], ["O", 0.4885, 0.3768, 0.3557], ["O", 0.9499, 0.5002, 0.5844], ["O", 0.2004, 0.7607, 0.0496], ["Ta", 0.8076, 0.1501, 0.9643], ["B", 0.2487, 0.6141, 0.282], ["O", 0.3046, 0.3279, 0.8361], ["O", 0.1876, 0.0947, 0.2534], ["B", 0.2544, 0.1628, 0.184], ["O", 0.6253, 0.7969, 0.6248], ["O", 0.2323, 0.0928, 0.889]]}, "notes_on_the_results": {"known_limit": "Against 12 measured cases on GaN and SiC, ten of this method's conduction edges were within about 0.8 eV, as often high as low. MgO's was about 3 eV too low, and that of an oxide of Al and Ti 1.5 eV too high. So a change in the barrier for electrons between insulators was no better than predicting none. "}, "run_times": ["r²SCAN and HSE06 on the channel's crystal in our DFT code (8 atoms): 8 s on 16 vCPUs (Intel Xeon).", "melt, quench and vibrations of the glass with PET-MAD, 6 runs (116 atoms): 1,143 to 2,749 s each on 4 vCPUs (AMD EPYC, Intel Xeon).", "r²SCAN relaxation of the glass in our DFT code, 6 runs (116 atoms): 215 to 746 s each on 16 vCPUs (AMD EPYC, Intel Xeon).", "levels of the glass in our DFT code, once with HSE06 and twice with dielectric-dependent PBE0, 6 runs (116 atoms): 225 to 488 s each on 16 vCPUs (AMD EPYC, Intel Xeon).", "melt and quench of the insulator on the channel with PET-MAD, 10 runs (290 atoms): 1,222 to 2,003 s each on 16 vCPUs (AMD EPYC).", "r²SCAN relaxation of the stack in our DFT code, 10 runs (386 atoms): 206 to 440 s each on 16 vCPUs (AMD EPYC, Intel Xeon)."]}